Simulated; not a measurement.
{"formula": "Ni2Rh3Pt8", "space_group": "P-1", "property": "relaxed structure and formation energy", "method": {"name": "r²SCAN", "program": "dft", "known_error": "On magnetic metals in our tests, it missed measured formation enthalpies by 0.08 eV per atom and volumes by 2% on average. Its competing phases and elements may have used any of our builds. Put on one zero, their energies agreed within 0.13 meV per atom in nine of ten, but about one magnetic run in fifty ended in another state."}, "notes": ["A learned potential took the relaxation's first steps, and DFT finished it. No distortion of lower symmetry was looked for, except any that an order of spins or orbitals brings, so the crystal may be unstable against one.", "The values with spin–orbit coupling rest on a further run, with no atom moved and the spins started along c. All the others leave it out.", "The hull is built from a list of measured and predicted phases of these elements, in the same method. Most of those were relaxed by a learned potential and then loosely by DFT, which in a few left the potential's cell as it was.", "In our tests the cohesive energies of 22 transition metals missed by 0.4 eV per atom on average, and a compound carries its elements' errors in proportion.", "The states at the Fermi level are averaged over about 0.1 eV.", "A label such as Rh1 counts that element's sites, in the structure's order.", "The formation energy is relative to ferromagnetic fcc Ni, fcc Rh and fcc Pt.", "Our list of phases has no other structure of this formula, so none was compared.", "The magnetic orders were compared without spin–orbit coupling, which is strong on Rh, and can change which is lowest.", "r²SCAN can give a metal moments that are too large, or that the real one lacks, and can choose the wrong order."], "structure": {"cell": {"a": 4.725, "b": 6.114, "c": 7.216, "alpha": 94.73, "beta": 109, "gamma": 104.94}, "sites": [["Ni", "2i", 0.3861, 0.7697, 0.924], ["Rh", "1a", 0, 0, 0], ["Rh", "2i", 0.309, 0.6143, 0.5417], ["Pt", "2i", 0.0726, 0.158, 0.3818], ["Pt", "2i", 0.1571, 0.309, 0.773], ["Pt", "2i", 0.2327, 0.4595, 0.1523], ["Pt", "2i", 0.4577, 0.9281, 0.2962]], "relaxed_in": "r²SCAN", "before_relaxation": {"source": "a calculated one from the Alexandria database", "space_group": "P-1", "cell": {"a": 4.767, "b": 6.166, "c": 7.281, "alpha": 94.81, "beta": 109.05, "gamma": 105.05}, "sites": [["Ni", "2i", 0.3857, 0.7718, 0.9242], ["Rh", "1a", 0, 0, 0], ["Rh", "2i", 0.3094, 0.6147, 0.5412], ["Pt", "2i", 0.0728, 0.157, 0.3823], ["Pt", "2i", 0.1591, 0.3113, 0.7734], ["Pt", "2i", 0.2302, 0.4573, 0.1522], ["Pt", "2i", 0.4573, 0.9263, 0.2974]]}}, "values": {"formation_energy_eV_per_atom": -0.044, "energy_above_hull_meV_per_atom": 29, "cohesive_energy_eV_per_atom": 5.51, "band_gap_eV": 0.0, "states_at_fermi_level_per_eV_per_atom": 1.22, "unenhanced_sommerfeld_coefficient_mJ_per_K2_per_mol_of_atoms": 2.89, "density_g_per_cm3": 17.62, "volume_Å3_per_atom": 14.4, "magnetic_order": "ferromagnetic", "kind_of_order_is_decided_in_this_method": true, "net_moment_μB_per_formula_unit": 6.76, "formation_energy_with_spin_orbit_eV_per_atom": -0.044, "band_gap_with_spin_orbit_eV": 0.0, "states_at_fermi_level_with_spin_orbit_per_eV_per_atom": 1.2, "dimensions_of_bonding": 3, "is_polar": false, "nearest_neighbours_Å": {"Ni–Pt": 2.65, "Rh–Pt": 2.66, "Pt–Pt": 2.69}, "neighbours": {"Ni": "8 Pt at 2.65 to 2.74 Å, 3 Rh (1 at 2.72 and 2 at 2.73 Å) and 1 Ni at 2.73 Å [cuboctahedron]", "Rh1": "8 Pt (2 at 2.66 and 6 at 2.72 Å) and 4 Ni at 2.73 Å [cuboctahedron]", "Rh2": "9 Pt at 2.70 to 2.83 Å, 1 Ni at 2.72 Å and 2 Rh at 2.73 Å [cuboctahedron]", "Pt1": "1 Ni at 2.70 Å, 7 Pt at 2.70 to 2.84 Å and 4 Rh (1 at 2.70, 2 at 2.72 and 1 at 2.74 Å) [cuboctahedron]", "Pt2": "7 Pt at 2.69 to 2.77 Å, 2 Ni at 2.70 and 2.73 Å and 3 Rh (2 at 2.72 and 1 at 2.77 Å) [cuboctahedron]", "Pt3": "6 Pt at 2.69 to 2.76 Å, 3 Rh (1 at 2.71, 1 at 2.72 and 1 at 2.77 Å) and 3 Ni (1 at 2.71, 1 at 2.72 and 1 at 2.74 Å) [cuboctahedron]", "Pt4": "2 Ni at 2.65 and 2.66 Å, 3 Rh (1 at 2.66, 1 at 2.73 and 1 at 2.83 Å) and 7 Pt at 2.72 to 2.87 Å [cuboctahedron]"}, "lowest_mixture_of_other_formulas": [{"formula": "RhPt", "space_group": "I4_1/amd", "share_of_atoms": 0.462, "formation_energy_eV_per_atom": -0.029, "structure_is_from": "Alexandria"}, {"formula": "NiPt2", "space_group": "I4/mmm", "share_of_atoms": 0.308, "formation_energy_eV_per_atom": -0.125, "structure_is_from": "Alexandria"}, {"formula": "Ni2Pt7", "space_group": "P-31m", "share_of_atoms": 0.231, "formation_energy_eV_per_atom": -0.093, "structure_is_from": "Alexandria"}], "energy_above_that_mixture_meV_per_atom": 29}, "run_times": {"relaxation_and_ground_state": ["The learned potential PET-OMat, first guess at the structure, which DFT may not use (13 atoms): 7 s on 4 vCPUs (Intel Xeon).", "r²SCAN single point (13 atoms, 60 k-points, spin-polarised): 52 s on 4 vCPUs (Intel Xeon).", "r²SCAN single point, 43 runs: from 19 s (13 atoms, 270 k-points, spin-polarised, light settings) to 3.8 min (26 atoms, 160 k-points, spin-polarised, light settings) on 16 vCPUs, summing to 49 min.", "r²SCAN relaxation, 2 runs (spin-polarised, 4 steps): 39 s (13 atoms, 224 k-points) and 56 s (26 atoms, 120 k-points) on 16 vCPUs (AMD EPYC).", "r²SCAN single point with band energies, 2 runs (13 atoms, 528 k-points, bands at 297 k-points, spin-polarised): 79 s to 4.0 min each on 16 vCPUs.", "r²SCAN single point with density of states (13 atoms, 112 k-points, 896-point k-mesh for the density of states, spin-polarised): 71 s on 16 vCPUs (Intel Xeon).", "r²SCAN+SOC single point with density of states (13 atoms, 112 k-points, 896-point k-mesh for the density of states): 4.3 min on 16 vCPUs (Intel Xeon).", "Together these used 16 vCPU-hours."]}}